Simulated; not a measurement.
{"formula": "Sc4SbSe2", "space_group": "Cmcm", "property": "Bader charges", "method": {"name": "r²SCAN, with Bader's analysis of the density", "program": "our DFT code", "known_error": "In our tests on over 100 crystals, our DFT code's and VASP's mean charges of an element differed by 0.01 e in the median, and by about 0.3 e at most, in perchlorates, where our DFT code's match a calculation with all the electrons."}, "notes": ["Sites are numbered by element in the order of the structure's list, and are given only where an element's atoms differ by 0.05 e or more.", "A Bader charge is not an oxidation state: in a salt it's usually smaller, and in an alloy it also counts how the atoms share the space.", "Our own script averages the atoms' charges, and gives any maximum of the density on a bond between two like atoms of a non-metal or metalloid to those atoms.", "Electrons between the atoms, as in an electride, count as an atom's unless the density has a maximum there.", "The values leave out spin–orbit coupling."], "values": {"mean_charges_e": {"Sc": 1.34, "Sb": -1.96, "Se": -1.71}, "charges_of_unlike_sites_e": {"Sc1": 1.52, "Sc2": 1.38, "Sc3": 1.24}, "mean_basin_volumes_Å3": {"Sc": 14.0, "Sb": 40.8, "Se": 29.6}}, "structure": {"cell": {"a": 3.904, "b": 12.578, "c": 12.69}, "sites": [["Sc", "4a", 0, 0, 0], ["Sc", "4c", 0, 0.4341, 0.25], ["Sc", "8f", 0, 0.2675, 0.6245], ["Sb", "4c", 0, 0.1036, 0.25], ["Se", "8f", 0, 0.3645, 0.058]], "relaxed_in": "r²SCAN", "starting_structure": "a calculated one from the Alexandria database"}, "ground_state": {"method": "r²SCAN", "program": "our DFT code", "energy_above_hull_meV_per_atom": 65, "magnetic_order": "none"}, "run_times": {"this_property": ["Our DFT code, r²SCAN single point with Bader charges (14 atoms, 324 k-points): 24 s on 16 vCPUs (AMD EPYC)."]}}